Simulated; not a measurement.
{"formula": "CaMgP2O7", "space_group": "P-1", "property": "point defect", "of": {"defect": "interstitial H"}, "method": {"name": "r²SCAN supercell at one k-point, searched from several starting structures in PBEsol, corrected for its size, and set against HSE06's band edges", "program": "VASP 6.6.1, with our DFT code for the band edges and the permittivity, and pydefect 0.10.1 for the correction", "known_error": "Hydrogen's levels were 0.07 eV from measured ones on average in eight semiconductors, though in wide gaps it came out deep where a shallow state is also seen; formation energies were 0.5 eV off for Schottky and Frenkel pairs, nearly all in halides, and a like calculation of neutral oxygen vacancies was 0.8 eV off."}, "notes": ["Charges from +1 to −1 were calculated, in a supercell of 88 atoms whose images lie 9.5 Å apart. There, at one mean-value k-point, away from Γ, VASP relaxed eleven defect structures with PBEsol, and then, with r²SCAN, the best at each charge that the defect held. A relaxation stops, often at its first step in the second functional, once it is predicted to gain under 4 meV more in the first or 8 meV in the second, and that gain is counted. One that runs out of steps may have up to 50 meV left. The size correction (after Kumagai and Oba) uses a static permittivity of 6.8 to 10.7 by axis.", "Only its likeliest places were calculated, so a lower one may have been missed. Only the nearest neighbours are listed, so longer bonds may be left out. HSE06 often makes so wide a gap too narrow, by a few tenths of an eV or, in the widest, by over 2 eV, so levels may lie further from one edge or both than is given, and one just inside the true gap may be missed. The edges' error also passes into the formation energies of charged states, and of those with a shallow or localised carrier.", "The remaining notes are on the crystal's structure and ground state.", "The gap in r²SCAN is typically 20 to 30% too narrow, by our tests."], "values": {"host_band_gap_eV": 7.22, "stable_charges": [1, -1], "transition_levels": [{"charges": "+1/-1", "above_valence_band_eV": 4.29, "below_conduction_band_eV": 2.92}], "formation_energy_with_fermi_level_at_valence_band_top_eV": {"+1": -2.11, "-1": 6.47}, "formation_energy_with_fermi_level_in_mid_gap_eV": 1.49, "growth_for_these_energies": {"favours_the_defect": "most", "chemical_potentials_from_elements_at_0_K_eV": {"H": -0.71}, "in_equilibrium_with": ["H₂ gas at 1000 K and 1 bar"]}}, "structure": {"cell": {"a": 6.437, "b": 6.531, "c": 6.622, "alpha": 66.14, "beta": 87.03, "gamma": 82.52}, "sites": [["Ca", "2i", 0.14, 0.2313, 0.3203], ["Mg", "2i", 0.3512, 0.4017, 0.7251], ["P", "2i", 0.142, 0.7307, 0.2493], ["P", "2i", 0.3709, 0.8615, 0.8276], ["O", "2i", 0.029, 0.3949, 0.7828], ["O", "2i", 0.066, 0.8838, 0.3631], ["O", "2i", 0.2195, 0.8947, 0.0169], ["O", "2i", 0.2716, 0.7066, 0.7534], ["O", "2i", 0.3283, 0.5542, 0.3646], ["O", "2i", 0.3743, 0.1023, 0.6575], ["O", "2i", 0.4158, 0.244, 0.063]], "relaxed_in": "r²SCAN", "starting_structure": "a guess, made by putting other elements into another crystal's structure, and relaxing or resizing it with learned potentials"}, "ground_state": {"method": "r²SCAN", "program": "our DFT code", "energy_above_hull_meV_per_atom": 0, "magnetic_order": "none"}, "notes_on_the_results": {"notes": ["Aligned by the mean electrostatic potential, HSE06's valence-band top lies 0.85 eV below r²SCAN's, and its conduction-band bottom 0.29 eV above r²SCAN's, whose gap is 6.08 eV with the supercell's settings. Unless it is said below, a deep level stays put while those edges move, so its depth changes by that edge's shift.", "The level (+1/−1) takes more than one electron at once (negative U), and there the charge 0 lies 2.03 eV higher.", "At a charge of +1, it has 1 O at 1.11 Å, and one O atom has moved 0.8 Å towards it. At a charge of −1, it has 1 P at 1.38 Å, and one O atom has moved 1.9 Å away from it.", "With the Fermi level at the valence-band top, the formation energy is 4.21 eV at a charge of 0. By these runs that charge is never stable.", "H₂ is taken as no richer than at 1000 K and 1 bar, and all else is at 0 K. Steam and hydrogen's other gaseous compounds are counted only as solids at 0 K, so in a crystal that hydrogen reduces easily the true formation energy is higher. With the Fermi level less than 2.11 eV above the valence-band top, or less than 0.75 eV below the conduction-band bottom, its energy is below zero, so it would form until it had pushed the Fermi level back."]}, "run_times": {"this_property": ["Our DFT code, r²SCAN single point (22 atoms, 48 k-points): 14 s on 4 vCPUs (AMD EPYC).", "Our DFT code, HSE06 single point with band energies (22 atoms, 3×3×3 k-mesh, bands at 1 k-point): 82 s on 16 vCPUs (AMD EPYC).", "Our DFT code, r²SCAN single point with band energies (22 atoms, 80 k-points, bands at 4 k-points): 12 s on 16 vCPUs (AMD EPYC).", "Our DFT code, r²SCAN DFPT Γ-point phonons, permittivity and Born charges with their ground state (22 atoms, 48 k-points, further k-points of its own for the field's response): 58 s on 16 vCPUs (AMD EPYC).", "pydefect, finite-size charge corrections, 11 runs: 2 to 3 s each on 4 vCPUs, summing to 31 s.", "Its runs, timed or not, include those on the perfect crystal, and any on an element, but not those behind its hull of competing phases."]}}